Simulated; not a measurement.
{"formula": "YRh6Si4", "space_group": "P-6m2", "property": "optical response and colour of a metal", "method": {"name": "r²SCAN", "program": "dft", "known_error": "In our tests on 21 metals, its reflectance near 633 nm missed the measured one by 4 percentage points in the median, but by 19 to 28 in copper, TiN and AuAl₂, and in an earlier test by 38 in VN."}, "notes": ["The spectrum is that of independent particles, without local fields or spin–orbit coupling. The free electrons' damping isn't calculated, but taken as 0.1 eV. The transitions between bands are smeared by 0.1 eV, and their lifetimes, which would smooth peaks and dips, are left out.", "A reflectance is a flat surface's at normal incidence, and the colour is that of its mirror reflection in daylight. They and ε are means over polarisations. The film is free-standing and has that mean ε, and the sunlight is AM1.5G. The sphere is far smaller than the wavelength, and a value for a range is a mean over photon energy.", "The lowest plasmon is taken as the first energy at which ε₁ rises through zero with an ε₂ under 2, or under 5 if that zero is sharp. The strongest peak of energy loss can lie far higher. Over 8 eV ε₁ often grazes zero, so the plasmon can be many eV wide, and another zero could have counted. Its energy hasn't been tested against measurement."], "structure": {"cell": {"a": 6.966, "c": 3.762}, "sites": [["Y", "1a", 0, 0, 0], ["Rh", "3j", 0.5328, 0.4672, 0], ["Rh", "3k", 0.1986, 0.8014, 0.5], ["Si", "1c", "1/3", "2/3", 0], ["Si", "3k", 0.7995, 0.2005, 0.5]], "relaxed_in": "r²SCAN", "starting_structure": "a calculated one from the Alexandria database"}, "values": {"unscreened_plasma_energy_of_free_electrons_eV": 3.41, "least_unscreened_plasma_energy_over_polarisations_eV": 3.28, "polarisation_of_plasmon_and_onset": "along c", "lowest_plasmon_eV": 8.71, "interband_onset_eV": null, "reflectance_percent": {"450 nm": 49, "550 nm": 52, "633 nm": 54, "650 nm": 54}, "permittivity_at_633_nm": {"ε1": 3.4, "ε2": 23}, "interband_ε2": {"0.5 eV": 26, "0.75 eV": 35, "1 eV": 30, "1.25 eV": 28, "1.5 eV": 26, "2 eV": 22, "3 eV": 15, "5 eV": 8.8}, "colour_CIELAB": {"L*": 77, "a*": 2, "b*": 3, "C*": 4}, "sunlight_absorbed_by_an_opaque_piece_percent": 46, "daylight_through_a_10_nm_film_percent": 23, "width_of_hyperbolic_range_eV": 0.0, "absorption_of_a_small_sphere_in_water_um2_per_um3": {"400 to 700 nm": 14, "700 to 1350 nm": 4.3}, "mean_interband_ε2_from_800_to_2500_nm": 30}, "ground_state": {"method": "r²SCAN", "program": "dft", "energy_above_hull_meV_per_atom": 0, "magnetic_order": "none"}, "notes_on_the_results": {"notes": ["The free electrons' plasma energy is 3.41 eV (3.3 across c and 3.7 along c). The plasmon is given for light polarised along c, where the crystal conducts best. That polarisation's ε₁ first rises through zero at 0.67 eV, but with an ε₂ of 18 that is too damped to count as a plasmon. The lowest zero that is sharp, or has little loss, is the plasmon at 8.71 eV.", "Up to 8 eV, the mean ε₂ of the transitions between bands has a local peak of 36 at 0.7 eV. For light polarised along c, the ε₂ of the transitions between bands is already over 1 at 0.3 eV, the lowest energy that is looked at, so no onset is given. A clear window, in which it stays under 1 just above the plasmon, is looked for only where the plasmon lies under 5 eV.", "At 633 nm, by axis, ε is −0.49 + 22i across c and 11 + 24i along c. Depending on the polarisation, it reflects 56% across c and 52% along c, a contrast of 4 points.", "The absorption of a small sphere of it in water has no strong, clear peak between 0.5 and 5 eV, but rises to 44 μm² per μm³ by 5 eV. The sphere's plasmon needs ε₁ near −3.5 and a small ε₂.", "From 5.22 eV to 6.54 eV, ε₁ is negative for one polarisation and positive for another, and that is the widest of several such stretches. But to count as hyperbolic it has to be larger in size than ε₂ in both, and no such range is 0.05 eV wide. Within that stretch it comes nearest at 5.52 eV, where ε is 1.7 + 8.3i across c and −1.5 + 8.7i along c."]}, "run_times": {"this_property": ["r²SCAN single point with independent-particle optics (11 atoms, 588 k-points, 150 bands, k·p interpolation between the k-points): 2.1 min on 4 vCPUs (AMD EPYC)."]}}